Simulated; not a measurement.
{"formula": "Nb4AuAl", "space_group": "Cmmm", "property": "electric field gradients and quadrupole couplings", "method": {"name": "r²SCAN", "program": "dft", "known_error": "These runs use's own PAW data, which differ from the ground state's."}, "notes": ["The gradients are for atoms at rest. Vzz is the tensor's principal value of largest size. A coupling is the size of eQVzz/h, for the isotope's tabulated quadrupole moment Q (Stone, IAEA, INDC(NDS)-0833, 2021). A site's number counts its element's sites in the structure's order.", "Spin–orbit coupling is left out, which can move the gradients at and beside Au. In our tests it moved some heavy elements' by next to nothing, and Bi's in Bi₂Se₃ by over half."], "caution": "Some of these results are doubtful; see the notes after them.", "values": {"sites": {"Nb1": {"Vzz_1e21_V_per_m2": -1.62, "asymmetry": 0.24, "isotope": "93Nb", "quadrupole_coupling_size_MHz": 12.5, "highest_NQR_line_MHz": 2.07}, "Nb2": {"Vzz_1e21_V_per_m2": -4.15, "asymmetry": 0.14, "isotope": "93Nb", "quadrupole_coupling_size_MHz": 32.1, "highest_NQR_line_MHz": 5.35}, "Au": {"Vzz_1e21_V_per_m2": 27.1, "asymmetry": 0.63, "Vzz_axis": "along a", "isotope": "197Au", "quadrupole_coupling_size_MHz": 359, "highest_NQR_line_MHz": 191}, "Al": {"Vzz_1e21_V_per_m2": -2.97, "asymmetry": 0.09, "isotope": "27Al", "quadrupole_coupling_size_MHz": 10.5, "highest_NQR_line_MHz": 3.16}}}, "structure": {"cell": {"a": 3.469, "b": 13.834, "c": 4.348}, "sites": [["Nb", "4i", 0, 0.3339, 0], ["Nb", "4j", 0, 0.1657, 0.5], ["Au", "2a", 0, 0, 0], ["Al", "2c", 0.5, 0, 0.5]], "relaxed_in": "r²SCAN", "starting_structure": "a guess, made by putting other elements into another crystal's structure, and relaxing or resizing it with learned potentials"}, "ground_state": {"method": "r²SCAN", "program": "dft", "energy_above_hull_meV_per_atom": 16, "magnetic_order": "none"}, "notes_on_the_results": {"notes": ["By Löwdin's projections in the DFT code, Au's d orbitals hold 9.49 electrons, and dxy + dx²−y² − (dxz + dyz)/2 − dz² is −0.04, with z along the axis of Vzz. These counts move charge from anions to cations, so they compare only between sites with like neighbours, and to about 0.03 electron. A positive imbalance makes Vzz more positive, but uneven p orbitals, which aren't counted, often outweigh it.", "The gradient at Au is less sure than the known error says. Those of linear gold(I) were 11 to 38% too small, and those of square-planar gold(III) up to 1.9 mm/s off, most of all where the measured one is near zero.", "At Nb1, Nb2 and Al, a coarser mesh of k-points may change the gradient by up to a quarter, or by 0.04 × 10²¹ V/m² where it is small."]}, "run_times": {"this_property": ["r²SCAN single point with electric field gradients (6 atoms, 3,840 k-points): 1.8 min on 4 vCPUs (Intel Xeon).", "r²SCAN single point with electric field gradients on a coarser k-mesh as a check (6 atoms, 1,728 k-points): 34 s on 4 vCPUs (Intel Xeon).", "r²SCAN single point (6 atoms, 900 k-points): 21 s on 4 vCPUs (AMD EPYC).", "Together these used 11 vCPU-minutes."]}}